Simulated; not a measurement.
{"formula": "CrRuZn", "space_group": "I4mm", "property": "orbital make-up of the electronic states", "method": {"name": "r²SCAN, with Löwdin's projections of the states", "program": "our DFT code", "known_error": "In our tests on 61 crystals, our DFT code and VASP agreed within 0.05 eV on a centre and 1 point on a share nine times in ten, but another choice of orbitals often changes a share by 10 to 60% of itself, and typically moves a centre by 0.1 eV, or by 0.3 for an early metal's d and 0.7 for a metal's p."}, "notes": ["Our DFT code projects the states on free atoms' orbitals, made orthogonal by Löwdin's method, and our own script averages over energy, so counts and shares are approximate.", "A shell's centre is the mean energy of the middle 80% of its filled states, over all its element's atoms, and its marks are the means around their 10% and 90% points. Its count includes its share of the bonds, so a formally empty shell has one too.", "In our tests against measurement (in arXiv:1505.05245 and arXiv:2007.11150), r²SCAN put the d states of Zn and Cd 1.6 to 3.2 eV too high.", "Energies are from the Fermi level, and states are counted down to −12 eV, or −17 for Cr 3d and Zn 3d. A shell may have gaps between its marks, so its centre is a mean and needn't be a level. Weight in a distant band can pull a mark far out, and the centre too.", "Densities of states are of both spins, and are converged to about 5%, except beside narrow peaks and in dips. Those at the Fermi level are averaged over about 0.1 eV, so beside a steep edge they take in its tail.", "The rest of the states lies in shells that aren't named, such as most elements' outer s, or in no orbital, as between the atoms. Most metals' empty p shells aren't projected on, so their neighbours' counts and shares take in part of that weight.", "The remaining notes are on the crystal's structure and ground state.", "r²SCAN puts the magnetic metals Cr, Fe and Co too low in energy beside many of their compounds, so one that has been made can seem unstable, most of all where that element is among its competing phases.", "r²SCAN can give a metal moments that are too large, or that the real one lacks, and can choose the wrong order.", "r²SCAN's large moments on Cr made several metals' volumes over 5% too large in our tests."], "structure": {"cell": {"a": 3.046, "c": 8.665}, "sites": [["Cr", "2a", 0, 0, 0], ["Ru", "2a", 0, 0, 0.3431], ["Zn", "2a", 0, 0, 0.6724]], "relaxed_in": "r²SCAN", "starting_structure": "a calculated one from the Alexandria database"}, "values": {"filled_shells": {"Cr 3d": {"electrons_per_atom": 5.1, "centre_eV": -2.36, "lower_mark_eV": -4.6, "upper_mark_eV": -0.7}, "Ru 4d": {"electrons_per_atom": 7.6, "centre_eV": -2.76, "lower_mark_eV": -5.0, "upper_mark_eV": -1.0}, "Zn 3d": {"electrons_per_atom": 9.9, "centre_eV": -7.46, "lower_mark_eV": -7.7, "upper_mark_eV": -6.9}}, "states_at_the_fermi_level_per_eV_per_atom": 0.33, "mean_states_per_eV_per_atom_in_ranges_from_the_fermi_level": {"−1.5 to 0 eV": 0.75, "−0.3 to 0 eV": 0.32, "0 to 0.3 eV": 0.76, "0 to 1.5 eV": 0.82}, "shares_at_the_fermi_level_percent": {"Cr 3d": 49, "Ru 4d": 40, "Zn 3d": 1, "the rest": 10}, "states_at_the_fermi_level_per_eV_per_atom_of_its_element": {"Cr 3d": 0.49, "Ru 4d": 0.41, "Zn 3d": 0.007}}, "ground_state": {"method": "r²SCAN", "program": "our DFT code", "energy_above_hull_meV_per_atom": 68, "magnetic_order": "antiferromagnetic"}, "notes_on_the_results": {"notes": ["Within 1.5 eV of the Fermi level the density of states, per eV and atom and averaged over about 0.1 eV, is highest (1.34) at +1.00 eV. It stays above half of that from +0.78 to +1.48 eV. Within 1.5 eV of the Fermi level it is lowest (0.26) at −0.10 eV."]}, "run_times": {"this_property": ["Our DFT code, r²SCAN single point with density of states (6 atoms, 576 k-points, 3,872-point k-mesh for the density of states, spin-polarised): 23 s on 16 vCPUs (AMD EPYC)."]}}